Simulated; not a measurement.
{"formula": "Ta", "space_group": "Pm-3n", "property": "Bader charges", "method": {"name": "r²SCAN, with Bader's analysis of the density", "program": "our DFT code", "known_error": "In our tests on over 100 crystals, our DFT code's and VASP's mean charges of an element differed by 0.01 e in the median, and by about 0.3 e at most, in perchlorates, where our DFT code's match a calculation with all the electrons."}, "notes": ["Sites are numbered by element in the order of the structure's list, and are given only where an element's atoms differ by 0.05 e or more.", "A Bader charge is not an oxidation state: in a salt it's usually smaller, and in an alloy it also counts how the atoms share the space.", "Our own script averages the atoms' charges, and gives any maximum of the density on a bond between two like atoms of a non-metal or metalloid to those atoms.", "Electrons between the atoms, as in an electride, count as an atom's unless the density has a maximum there.", "The values leave out spin–orbit coupling."], "caution": "The crystal's structure or ground state is in some doubt; see the notes after the results.", "structure": {"cell": {"a": 5.289}, "sites": [["Ta", "2a", 0, 0, 0], ["Ta", "6c", 0.25, 0, 0.5]], "relaxed_in": "r²SCAN", "starting_structure": "a calculated one from the Open Quantum Materials Database"}, "values": {"mean_charges_e": {"Ta": 0.0}, "charges_of_unlike_sites_e": {"Ta1": -0.27, "Ta2": 0.09}, "mean_basin_volumes_Å3": {"Ta": 18.5}}, "ground_state": {"method": "r²SCAN", "program": "our DFT code", "energy_above_hull_meV_per_atom": 26, "magnetic_order": "none"}, "notes_on_the_results": {"notes": ["The remaining notes are on the crystal's structure and ground state.", "The crystal lies 26 meV per atom above another structure of this formula, a measured one (COD 2105715) in space group P-42_1m."]}, "run_times": {"this_property": ["Our DFT code, r²SCAN single point with Bader charges (8 atoms, 686 k-points): 70 s on 4 vCPUs (AMD EPYC)."]}}